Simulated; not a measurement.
{"series": "Hf on Zn in ZnO", "what_changes": "the dopant's concentration, and with it the shape of its ordered array", "about": "These values are gathered from the members' own records, and the series may have further members that aren't given here. A pair of members is compared in the methods that have both. The methods disagree on it if two put it in opposite orders, each by more than any stated margin, and it's otherwise too close to tell if one is within that margin. Signs are counted likewise. A percentage is null where the mean size is within the margin. Agreement between methods doesn't show that they're right.", "quantities": [{"quantity": "free electrons for each dopant, with holes negative", "methods_and_checks": ["Plane-wave PAW calculations in VASP 6.6.1 (our patched build) of ordered supercells with the undoped lattice, on r²SCAN's structures (with rVV10 in a layered host), with no spin–orbit coupling. Our own script unfolds their bands onto the host's."], "members": [{"member": "1.39% of the Zn sites (5.9×10²⁰ cm⁻³)", "r²SCAN": 2.0, "TASK": 2.0, "LAK": 2.0}, {"member": "2.08% of the Zn sites (8.8×10²⁰ cm⁻³)", "HSE06": 2.0, "r²SCAN": 2.0, "TASK": 2.0, "LAK": 2.0}, {"member": "2.78% of the Zn sites (1.2×10²¹ cm⁻³)", "HSE06": 2.0, "r²SCAN": 2.0, "TASK": 2.0, "LAK": 2.0}, {"member": "6.25% of the Zn sites (2.6×10²¹ cm⁻³)", "note": "Another site or form lies close, and the other methods might prefer it. In HSE06, r²SCAN, TASK and LAK its effect on the Fermi level is uncertain.", "HSE06": 2.0, "r²SCAN": 2.0, "TASK": 2.0, "LAK": 2.0}], "agreement": {"margin": 0.15, "all methods": {"on_each_member's_sign": {"agree": 4, "disagree": 0}, "on_each_pair's_order": {"agree": 0, "disagree": 0, "too_close_to_tell": 6}}, "TASK against r²SCAN": {"on_each_member's_sign": {"agree": 4, "disagree": 0}, "on_each_pair's_order": {"agree": 0, "disagree": 0, "too_close_to_tell": 6}, "mean_difference": 0.0, "mean_absolute_difference_as_percent_of_the_mean_size": 0.0, "mean_absolute_difference_in_changes_between_members_as_percent_of_their_mean_size": null}, "LAK against r²SCAN": {"on_each_member's_sign": {"agree": 4, "disagree": 0}, "on_each_pair's_order": {"agree": 0, "disagree": 0, "too_close_to_tell": 6}, "mean_difference": 0.0, "mean_absolute_difference_as_percent_of_the_mean_size": 0.0, "mean_absolute_difference_in_changes_between_members_as_percent_of_their_mean_size": null}, "HSE06 against r²SCAN": {"on_each_member's_sign": {"agree": 3, "disagree": 0}, "on_each_pair's_order": {"agree": 0, "disagree": 0, "too_close_to_tell": 3}, "mean_difference": 0.0, "mean_absolute_difference_as_percent_of_the_mean_size": 0.0, "mean_absolute_difference_in_changes_between_members_as_percent_of_their_mean_size": null}}}, {"quantity": "the change in the gap between the host's band edges, at the undoped lattice, in eV", "methods_and_checks": ["Plane-wave PAW calculations in VASP 6.6.1 (our patched build) of ordered supercells with the undoped lattice, on r²SCAN's structures (with rVV10 in a layered host), with no spin–orbit coupling. Our own script unfolds their bands onto the host's. None of these functionals has the carriers' dynamical screening, which narrows a real doped crystal's gap, and only the hybrid has part of their exchange. The gap's narrowing by carriers missed our check: for Si in β-Ga₂O₃ and Zn in GaAs, HSE06 gave only about 12% of that inferred from measurements, and the meta-GGAs about 5%. For 11 isovalent dopants in tetrahedral hosts and In₂O₃, HSE06's change of gap, with the lattice free, always had the measured sign, and a median error of 0.02 eV, or 18% (15 to 34% in the meta-GGAs). It missed our check on the differences between one host's dopants. The array's shape matters. For 147 dopants in two shapes of cell, scaled to one concentration, r²SCAN's change of gap differed by a median of 0.012 eV (28% of it), and for one in ten by over 0.04 eV, or more than its own size. The edges are the host's own, at Γ and at Γ, and each is the mean of any states that the dopant splits, at one k-point of the cell. Its own states, a split-off one or another valley may lie further into the gap."], "members": [{"member": "1.39% of the Zn sites (5.9×10²⁰ cm⁻³)", "r²SCAN": -0.028, "TASK": -0.07, "LAK": -0.02}, {"member": "2.08% of the Zn sites (8.8×10²⁰ cm⁻³)", "HSE06": -0.189, "r²SCAN": -0.037, "TASK": -0.095, "LAK": -0.025}, {"member": "2.78% of the Zn sites (1.2×10²¹ cm⁻³)", "HSE06": -0.249, "r²SCAN": -0.061, "TASK": -0.141, "LAK": -0.046}, {"member": "6.25% of the Zn sites (2.6×10²¹ cm⁻³)", "note": "Another site or form lies close, and the other methods might prefer it. In HSE06, r²SCAN, TASK and LAK its effect on the Fermi level is uncertain.", "HSE06": -0.545, "r²SCAN": -0.163, "TASK": -0.382, "LAK": -0.151}], "agreement": {"margin": 0.01, "all methods": {"on_each_member's_sign": {"agree": 4, "disagree": 0}, "on_each_pair's_order": {"agree": 5, "disagree": 0, "too_close_to_tell": 1}}, "TASK against r²SCAN": {"on_each_member's_sign": {"agree": 4, "disagree": 0}, "on_each_pair's_order": {"agree": 5, "disagree": 0, "too_close_to_tell": 1}, "mean_difference": -0.0998, "mean_absolute_difference_as_percent_of_the_mean_size": 138.1, "mean_absolute_difference_in_changes_between_members_as_percent_of_their_mean_size": 128.9}, "LAK against r²SCAN": {"on_each_member's_sign": {"agree": 4, "disagree": 0}, "on_each_pair's_order": {"agree": 5, "disagree": 0, "too_close_to_tell": 1}, "mean_difference": 0.0118, "mean_absolute_difference_as_percent_of_the_mean_size": 16.3, "mean_absolute_difference_in_changes_between_members_as_percent_of_their_mean_size": 4.9}, "HSE06 against r²SCAN": {"on_each_member's_sign": {"agree": 3, "disagree": 0}, "on_each_pair's_order": {"agree": 3, "disagree": 0}, "mean_difference": -0.241, "mean_absolute_difference_as_percent_of_the_mean_size": 276.6, "mean_absolute_difference_in_changes_between_members_as_percent_of_their_mean_size": 182.5}}}, {"quantity": "the change in the gap once the lattice is free, in eV", "methods_and_checks": ["Plane-wave PAW calculations in VASP 6.6.1 (our patched build) of ordered supercells with the undoped lattice, on r²SCAN's structures (with rVV10 in a layered host), with no spin–orbit coupling. Our own script unfolds their bands onto the host's. None of these functionals has the carriers' dynamical screening, which narrows a real doped crystal's gap, and only the hybrid has part of their exchange. The gap's narrowing by carriers missed our check: for Si in β-Ga₂O₃ and Zn in GaAs, HSE06 gave only about 12% of that inferred from measurements, and the meta-GGAs about 5%. For 11 isovalent dopants in tetrahedral hosts and In₂O₃, HSE06's change of gap, with the lattice free, always had the measured sign, and a median error of 0.02 eV, or 18% (15 to 34% in the meta-GGAs). It missed our check on the differences between one host's dopants. The array's shape matters. For 147 dopants in two shapes of cell, scaled to one concentration, r²SCAN's change of gap differed by a median of 0.012 eV (28% of it), and for one in ten by over 0.04 eV, or more than its own size. The edges are the host's own, at Γ and at Γ, and each is the mean of any states that the dopant splits, at one k-point of the cell. Its own states, a split-off one or another valley may lie further into the gap. To that is added the undoped host's change of gap, in r²SCAN, under the strain that would free the doped cell."], "members": [{"member": "1.39% of the Zn sites (5.9×10²⁰ cm⁻³)", "r²SCAN": -0.038, "TASK": -0.08, "LAK": -0.03}, {"member": "2.08% of the Zn sites (8.8×10²⁰ cm⁻³)", "HSE06": -0.207, "r²SCAN": -0.055, "TASK": -0.113, "LAK": -0.042}, {"member": "2.78% of the Zn sites (1.2×10²¹ cm⁻³)", "HSE06": -0.271, "r²SCAN": -0.083, "TASK": -0.162, "LAK": -0.068}, {"member": "6.25% of the Zn sites (2.6×10²¹ cm⁻³)", "note": "Another site or form lies close, and the other methods might prefer it. In HSE06, r²SCAN, TASK and LAK its effect on the Fermi level is uncertain.", "HSE06": -0.581, "r²SCAN": -0.199, "TASK": -0.418, "LAK": -0.187}], "agreement": {"margin": 0.01, "all methods": {"on_each_member's_sign": {"agree": 4, "disagree": 0}, "on_each_pair's_order": {"agree": 6, "disagree": 0}}, "TASK against r²SCAN": {"on_each_member's_sign": {"agree": 4, "disagree": 0}, "on_each_pair's_order": {"agree": 6, "disagree": 0}, "mean_difference": -0.0995, "mean_absolute_difference_as_percent_of_the_mean_size": 106.1, "mean_absolute_difference_in_changes_between_members_as_percent_of_their_mean_size": 108.0}, "LAK against r²SCAN": {"on_each_member's_sign": {"agree": 4, "disagree": 0}, "on_each_pair's_order": {"agree": 6, "disagree": 0}, "mean_difference": 0.012, "mean_absolute_difference_as_percent_of_the_mean_size": 12.8, "mean_absolute_difference_in_changes_between_members_as_percent_of_their_mean_size": 4.3}, "HSE06 against r²SCAN": {"on_each_member's_sign": {"agree": 3, "disagree": 0}, "on_each_pair's_order": {"agree": 3, "disagree": 0}, "mean_difference": -0.241, "mean_absolute_difference_as_percent_of_the_mean_size": 214.2, "mean_absolute_difference_in_changes_between_members_as_percent_of_their_mean_size": 159.7}}}, {"quantity": "the Fermi level's depth into the conduction band, in eV", "methods_and_checks": ["Plane-wave PAW calculations in VASP 6.6.1 (our patched build) of ordered supercells with the undoped lattice, on r²SCAN's structures (with rVV10 in a layered host), with no spin–orbit coupling. Our own script unfolds their bands onto the host's. The rise of the absorption edge, or of the Fermi level over the valence edge, missed our check: for 10 donors in oxides and GaN, HSE06's was always above the measured one, by a median of 0.24 eV, or 82%, and the meta-GGAs' by 0.23 to 0.29 eV. It had the right order in 39 of the 41 pairs of one lab's samples that differ by over 0.05 eV. Between two shapes of cell, for 120 donors and acceptors in r²SCAN, the dopant's effect on the Fermi level differed by a median of 0.006 eV (2% of its depth), and for one in ten by over 0.04 eV (9%). Its effect on the mass differed by under 4% of the mass for nine in ten."], "members": [{"member": "1.39% of the Zn sites (5.9×10²⁰ cm⁻³)", "r²SCAN": 1.21, "TASK": 1.142, "LAK": 1.175}, {"member": "2.08% of the Zn sites (8.8×10²⁰ cm⁻³)", "HSE06": 1.483, "r²SCAN": 1.451, "TASK": 1.392, "LAK": 1.415}, {"member": "2.78% of the Zn sites (1.2×10²¹ cm⁻³)", "HSE06": 1.717, "r²SCAN": 1.65, "TASK": 1.602, "LAK": 1.616}, {"member": "6.25% of the Zn sites (2.6×10²¹ cm⁻³)", "note": "Another site or form lies close, and the other methods might prefer it. In HSE06, r²SCAN, TASK and LAK its effect on the Fermi level is uncertain.", "HSE06": 2.415, "r²SCAN": 2.224, "TASK": 2.206, "LAK": 2.192}], "agreement": {"margin": 0.03, "all methods": {"on_each_member's_sign": {"agree": 4, "disagree": 0}, "on_each_pair's_order": {"agree": 6, "disagree": 0}}, "TASK against r²SCAN": {"on_each_member's_sign": {"agree": 4, "disagree": 0}, "on_each_pair's_order": {"agree": 6, "disagree": 0}, "mean_difference": -0.0483, "mean_absolute_difference_as_percent_of_the_mean_size": 3.0, "mean_absolute_difference_in_changes_between_members_as_percent_of_their_mean_size": 5.0}, "LAK against r²SCAN": {"on_each_member's_sign": {"agree": 4, "disagree": 0}, "on_each_pair's_order": {"agree": 6, "disagree": 0}, "mean_difference": -0.0342, "mean_absolute_difference_as_percent_of_the_mean_size": 2.1, "mean_absolute_difference_in_changes_between_members_as_percent_of_their_mean_size": 0.4}, "HSE06 against r²SCAN": {"on_each_member's_sign": {"agree": 3, "disagree": 0}, "on_each_pair's_order": {"agree": 3, "disagree": 0}, "mean_difference": 0.0967, "mean_absolute_difference_as_percent_of_the_mean_size": 5.4, "mean_absolute_difference_in_changes_between_members_as_percent_of_their_mean_size": 20.6}}}, {"quantity": "the electrons' optical mass, in free electron masses", "methods_and_checks": ["Plane-wave PAW calculations in VASP 6.6.1 (our patched build) of ordered supercells with the undoped lattice, on r²SCAN's structures (with rVV10 in a layered host), with no spin–orbit coupling. Our own script unfolds their bands onto the host's. The masses missed our check against measured plasma energies: for 10 pairs of host and dopant, HSE06's median error was 32%, and the meta-GGAs' 19 to 34%. In HSE06, Mo in In₂O₃ got no mass, and counts as a miss. P in Ge was within 1%, Sn in In₂O₃ about 10% too light, C in GaAs 45% too heavy, and Nb in SrTiO₃ 65% too light. Two labs' masses for Al in ZnO themselves differ by a factor of 1.8. Between two shapes of cell, for 120 donors and acceptors in r²SCAN, the dopant's effect on the Fermi level differed by a median of 0.006 eV (2% of its depth), and for one in ten by over 0.04 eV (9%). Its effect on the mass differed by under 4% of the mass for nine in ten."], "members": [{"member": "1.39% of the Zn sites (5.9×10²⁰ cm⁻³)", "r²SCAN": 0.472, "TASK": 0.461, "LAK": 0.472}, {"member": "2.08% of the Zn sites (8.8×10²⁰ cm⁻³)", "HSE06": 0.484, "r²SCAN": 0.528, "TASK": 0.51, "LAK": 0.525}, {"member": "2.78% of the Zn sites (1.2×10²¹ cm⁻³)", "HSE06": 0.52, "r²SCAN": 0.571, "TASK": 0.548, "LAK": 0.568}, {"member": "6.25% of the Zn sites (2.6×10²¹ cm⁻³)", "note": "Another site or form lies close, and the other methods might prefer it. In HSE06, r²SCAN, TASK and LAK its effect on the Fermi level is uncertain.", "HSE06": 0.689, "r²SCAN": 0.773, "TASK": 0.736, "LAK": 0.766}], "agreement": {"margin": 0.06, "all methods": {"on_each_member's_sign": {"agree": 4, "disagree": 0}, "on_each_pair's_order": {"agree": 4, "disagree": 0, "too_close_to_tell": 2}}, "TASK against r²SCAN": {"on_each_member's_sign": {"agree": 4, "disagree": 0}, "on_each_pair's_order": {"agree": 4, "disagree": 0, "too_close_to_tell": 2}, "mean_difference": -0.0222, "mean_absolute_difference_as_percent_of_the_mean_size": 3.8, "mean_absolute_difference_in_changes_between_members_as_percent_of_their_mean_size": 8.8}, "LAK against r²SCAN": {"on_each_member's_sign": {"agree": 4, "disagree": 0}, "on_each_pair's_order": {"agree": 4, "disagree": 0, "too_close_to_tell": 2}, "mean_difference": -0.00325, "mean_absolute_difference_as_percent_of_the_mean_size": 0.6, "mean_absolute_difference_in_changes_between_members_as_percent_of_their_mean_size": 2.2}, "HSE06 against r²SCAN": {"on_each_member's_sign": {"agree": 3, "disagree": 0}, "on_each_pair's_order": {"agree": 2, "disagree": 0, "too_close_to_tell": 1}, "mean_difference": -0.0597, "mean_absolute_difference_as_percent_of_the_mean_size": 9.6, "mean_absolute_difference_in_changes_between_members_as_percent_of_their_mean_size": 16.3}}}, {"quantity": "the electrons' optical mass over that of the undoped host's rigid bands with as many, less one, in %", "methods_and_checks": ["Plane-wave PAW calculations in VASP 6.6.1 (our patched build) of ordered supercells with the undoped lattice, on r²SCAN's structures (with rVV10 in a layered host), with no spin–orbit coupling. Our own script unfolds their bands onto the host's. Between two shapes of cell, for 120 donors and acceptors in r²SCAN, the dopant's effect on the Fermi level differed by a median of 0.006 eV (2% of its depth), and for one in ten by over 0.04 eV (9%). Its effect on the mass differed by under 4% of the mass for nine in ten."], "members": [{"member": "1.39% of the Zn sites (5.9×10²⁰ cm⁻³)", "r²SCAN": 0.0, "TASK": 0.0, "LAK": 1.0}, {"member": "2.08% of the Zn sites (8.8×10²⁰ cm⁻³)", "HSE06": -2.0, "r²SCAN": 1.0, "TASK": 1.0, "LAK": 1.0}, {"member": "2.78% of the Zn sites (1.2×10²¹ cm⁻³)", "HSE06": -2.0, "r²SCAN": 1.0, "TASK": 1.0, "LAK": 1.0}, {"member": "6.25% of the Zn sites (2.6×10²¹ cm⁻³)", "note": "Another site or form lies close, and the other methods might prefer it. In HSE06, r²SCAN, TASK and LAK its effect on the Fermi level is uncertain.", "HSE06": 3.0, "r²SCAN": 10.0, "TASK": 10.0, "LAK": 10.0}], "agreement": {"margin": 8.0, "all methods": {"on_each_member's_sign": {"agree": 0, "disagree": 0, "too_close_to_tell": 4}, "on_each_pair's_order": {"agree": 1, "disagree": 0, "too_close_to_tell": 5}}, "TASK against r²SCAN": {"on_each_member's_sign": {"agree": 1, "disagree": 0, "too_close_to_tell": 3}, "on_each_pair's_order": {"agree": 3, "disagree": 0, "too_close_to_tell": 3}, "mean_difference": 0.0, "mean_absolute_difference_as_percent_of_the_mean_size": null, "mean_absolute_difference_in_changes_between_members_as_percent_of_their_mean_size": null}, "LAK against r²SCAN": {"on_each_member's_sign": {"agree": 1, "disagree": 0, "too_close_to_tell": 3}, "on_each_pair's_order": {"agree": 3, "disagree": 0, "too_close_to_tell": 3}, "mean_difference": 0.25, "mean_absolute_difference_as_percent_of_the_mean_size": null, "mean_absolute_difference_in_changes_between_members_as_percent_of_their_mean_size": null}, "HSE06 against r²SCAN": {"on_each_member's_sign": {"agree": 0, "disagree": 0, "too_close_to_tell": 3}, "on_each_pair's_order": {"agree": 0, "disagree": 0, "too_close_to_tell": 3}, "mean_difference": -4.33, "mean_absolute_difference_as_percent_of_the_mean_size": null, "mean_absolute_difference_in_changes_between_members_as_percent_of_their_mean_size": null}}}, {"quantity": "the rise of the vertical absorption edge with electrons, at the undoped lattice, in eV", "methods_and_checks": ["Plane-wave PAW calculations in VASP 6.6.1 (our patched build) of ordered supercells with the undoped lattice, on r²SCAN's structures (with rVV10 in a layered host), with no spin–orbit coupling. Our own script unfolds their bands onto the host's. None of these functionals has the carriers' dynamical screening, which narrows a real doped crystal's gap, and only the hybrid has part of their exchange. The rise of the absorption edge, or of the Fermi level over the valence edge, missed our check: for 10 donors in oxides and GaN, HSE06's was always above the measured one, by a median of 0.24 eV, or 82%, and the meta-GGAs' by 0.23 to 0.29 eV. It had the right order in 39 of the 41 pairs of one lab's samples that differ by over 0.05 eV."], "members": [{"member": "1.39% of the Zn sites (5.9×10²⁰ cm⁻³)", "r²SCAN": 1.316, "TASK": 1.21, "LAK": 1.289}, {"member": "2.08% of the Zn sites (8.8×10²⁰ cm⁻³)", "HSE06": 1.476, "r²SCAN": 1.588, "TASK": 1.476, "LAK": 1.565}, {"member": "2.78% of the Zn sites (1.2×10²¹ cm⁻³)", "HSE06": 1.686, "r²SCAN": 1.798, "TASK": 1.676, "LAK": 1.778}, {"member": "6.25% of the Zn sites (2.6×10²¹ cm⁻³)", "note": "Another site or form lies close, and the other methods might prefer it. In HSE06, r²SCAN, TASK and LAK its effect on the Fermi level is uncertain.", "HSE06": 2.228, "r²SCAN": 2.405, "TASK": 2.178, "LAK": 2.384}], "agreement": {"margin": 0.03, "all methods": {"on_each_member's_sign": {"agree": 4, "disagree": 0}, "on_each_pair's_order": {"agree": 6, "disagree": 0}}, "TASK against r²SCAN": {"on_each_member's_sign": {"agree": 4, "disagree": 0}, "on_each_pair's_order": {"agree": 6, "disagree": 0}, "mean_difference": -0.142, "mean_absolute_difference_as_percent_of_the_mean_size": 8.0, "mean_absolute_difference_in_changes_between_members_as_percent_of_their_mean_size": 10.7}, "LAK against r²SCAN": {"on_each_member's_sign": {"agree": 4, "disagree": 0}, "on_each_pair's_order": {"agree": 6, "disagree": 0}, "mean_difference": -0.0228, "mean_absolute_difference_as_percent_of_the_mean_size": 1.3, "mean_absolute_difference_in_changes_between_members_as_percent_of_their_mean_size": 0.7}, "HSE06 against r²SCAN": {"on_each_member's_sign": {"agree": 3, "disagree": 0}, "on_each_pair's_order": {"agree": 3, "disagree": 0}, "mean_difference": -0.134, "mean_absolute_difference_as_percent_of_the_mean_size": 6.9, "mean_absolute_difference_in_changes_between_members_as_percent_of_their_mean_size": 8.0}}}, {"quantity": "the lattice's mean linear strain over the dopants' density, in Å³", "methods_and_checks": ["r²SCAN in VASP 6.6.1 (our patched build): the stress of an ordered supercell, relaxed at the undoped lattice, over the host's stiffness. Against measured lattices, for 17 dopants in Si, Ge, diamond, GaAs, GaSb and two oxides, the median error in the strain over the dopants' density was 0.25 Å³, or 9%, with every sign right, which passed our check. In those oxides, Nb's in SrTiO₃ was 1% too large, and Sn's in In₂O₃ 37% too small. It has no layered host."], "members": [{"member": "1.39% of the Zn sites (5.9×10²⁰ cm⁻³)", "r²SCAN": 4.53}, {"member": "2.08% of the Zn sites (8.8×10²⁰ cm⁻³)", "r²SCAN": 4.54}, {"member": "2.78% of the Zn sites (1.2×10²¹ cm⁻³)", "r²SCAN": 4.6}, {"member": "6.25% of the Zn sites (2.6×10²¹ cm⁻³)", "note": "Another site or form lies close, and the other methods might prefer it. In HSE06, r²SCAN, TASK and LAK its effect on the Fermi level is uncertain.", "r²SCAN": 4.54}]}]}